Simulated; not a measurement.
{"formula": "ZrPdAgZn", "space_group": "F-43m", "property": "orbital make-up of the electronic states", "method": {"name": "r²SCAN, with Löwdin's projections of the states", "program": "our DFT code", "known_error": "In our tests on 61 crystals, our DFT code and VASP agreed within 0.05 eV on a centre and 1 point on a share nine times in ten, but another choice of orbitals often changes a share by 10 to 60% of itself, and typically moves a centre by 0.1 eV, or by 0.3 for an early metal's d and 0.7 for a metal's p."}, "notes": ["Our DFT code projects the states on free atoms' orbitals, made orthogonal by Löwdin's method, and our own script averages over energy, so counts and shares are approximate.", "A shell's centre is the mean energy of the middle 80% of its filled states, over all its element's atoms, and its marks are the means around their 10% and 90% points. Its count includes its share of the bonds, so a formally empty shell has one too.", "In our tests against measurement (in arXiv:1505.05245 and arXiv:2007.11150), r²SCAN put the d states of Zn and Cd 1.6 to 3.2 eV too high.", "Energies are from the Fermi level, and states are counted down to −12 eV, or −17 for Zr 4d and Zn 3d. A shell may have gaps between its marks, so its centre is a mean and needn't be a level. Weight in a distant band can pull a mark far out, and the centre too.", "Densities of states are of both spins, and are converged to about 5%, except beside narrow peaks and in dips. Those at the Fermi level are averaged over about 0.1 eV, so beside a steep edge they take in its tail.", "The rest of the states lies in shells that aren't named, such as most elements' outer s, or in no orbital, as between the atoms. Most metals' empty p shells aren't projected on, so their neighbours' counts and shares take in part of that weight."], "values": {"filled_shells": {"Zr 4d": {"electrons_per_atom": 3.2, "centre_eV": -2.36, "lower_mark_eV": -5.9, "upper_mark_eV": -0.2}, "Pd 4d": {"electrons_per_atom": 9.3, "centre_eV": -3.39, "lower_mark_eV": -4.8, "upper_mark_eV": -2.3}, "Ag 4d": {"electrons_per_atom": 9.7, "centre_eV": -5.56, "lower_mark_eV": -6.4, "upper_mark_eV": -4.4}, "Zn 3d": {"electrons_per_atom": 10.0, "centre_eV": -7.24, "lower_mark_eV": -7.3, "upper_mark_eV": -6.7}}, "states_at_the_fermi_level_per_eV_per_atom": 0.69, "mean_states_per_eV_per_atom_in_ranges_from_the_fermi_level": {"−1.5 to 0 eV": 0.55, "−0.3 to 0 eV": 0.64, "0 to 0.3 eV": 0.66, "0 to 1.5 eV": 0.39}, "shares_at_the_fermi_level_percent": {"Zr 4d": 61, "Pd 4d": 11, "Ag 4d": 5, "the rest": 23}, "states_at_the_fermi_level_per_eV_per_atom_of_its_element": {"Zr 4d": 1.7, "Pd 4d": 0.29, "Ag 4d": 0.13, "Zn 3d": 0.009}}, "structure": {"cell": {"a": 6.475}, "sites": [["Zr", "4a", 0, 0, 0], ["Pd", "4c", 0.25, 0.25, 0.25], ["Ag", "4d", 0.75, 0.75, 0.75], ["Zn", "4b", 0.5, 0.5, 0.5]], "relaxed_in": "r²SCAN", "starting_structure": "a calculated one from the Open Quantum Materials Database"}, "ground_state": {"method": "r²SCAN", "program": "our DFT code", "energy_above_hull_meV_per_atom": 100, "magnetic_order": "none"}, "notes_on_the_results": {"notes": ["Within 1.5 eV of the Fermi level the density of states, per eV and atom and averaged over about 0.1 eV, is highest (0.70) at +0.05 eV. It stays above half of that from −1.48 to +0.42 eV. Within 1.5 eV of the Fermi level it is lowest (0.20) at +0.80 eV."]}, "run_times": {"this_property": ["Our DFT code, r²SCAN single point with density of states (4 atoms, 10×10×10 k-mesh, 18×18×18 k-mesh for the density of states): 34 s on 4 vCPUs (Intel Xeon)."]}}